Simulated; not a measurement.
{"formula": "Mg2ZrFe9", "space_group": "R-3m", "property": "magnetocrystalline anisotropy and orbital moments", "method": {"name": "r²SCAN with spin–orbit coupling, in the projected form, by second variation, summed by tetrahedra, without the spins' canting", "program": "dft", "known_error": "On 20 ferromagnetic metals in our tests, given their measured structures and orders, it had the measured easy direction for 16 and the anisotropy constant within a factor of two for 10, but another order can reverse its sign. r²SCAN has no unique form for spins that can tilt. On 60 random magnets with small cells, in the DFT code but with smearing, older PAW data and coarser k-meshes, the spin–orbit part in its multicollinear form, which we trust less, differed from the projected form's by a median of 21%, and had the other sign for 6."}, "notes": ["The anisotropy is for 0 K, and includes the dipolar energy. We haven't tested the orbital moments against measurements.", "An element's sites are numbered as they come in the structure.", "The remaining notes are on the crystal's structure and ground state.", "r²SCAN puts the magnetic metals Cr, Fe and Co too low in energy beside many of their compounds, so one that has been made can seem unstable, most of all where that element is among its competing phases.", "r²SCAN can give a metal moments that are too large, or that the real one lacks, and can choose the wrong order."], "values": {"anisotropy_constant_MJ_per_m3": -1.35, "anisotropy_energy_meV_per_magnetic_atom": -0.16, "easy_plane_at_right_angles_to": "c", "direction_is_clear_of_the_k_point_error": true, "field_that_turns_it_out_of_the_plane_T": 2.3, "spin_magnetisation_T": 1.47, "orbital_moments_μB": {"spins along c": {"Zr": -0.024, "Fe1": 0.051, "Fe2": 0.04, "Fe3": 0.044}, "spins along a": {"Zr": -0.017, "Fe1": 0.049, "Fe2": 0.046, "Fe3": 0.05}}}, "structure": {"cell": {"a": 4.949, "c": 23.915}, "sites": [["Mg", "6c", 0, 0, 0.1435], ["Zr", "3a", 0, 0, 0], ["Fe", "3b", 0, 0, 0.5], ["Fe", "6c", 0, 0, 0.333], ["Fe", "18h", 0.1669, 0.8331, 0.2497]], "relaxed_in": "r²SCAN", "starting_structure": "a calculated one from the Alexandria database"}, "ground_state": {"method": "r²SCAN", "program": "dft", "energy_above_hull_meV_per_atom": 127, "magnetic_order": "ferrimagnetic"}, "notes_on_the_results": {"notes": ["Spin–orbit coupling is added to the collinear state by second variation. In r²SCAN the spin moments within atomic spheres are Mg −0.17, Zr −0.60, Fe1 2.49, Fe2 2.69, Fe3 2.67 μB. The magnetic atoms are taken to be those of Fe1, Fe2 and Fe3.", "The spins lie in the plane at right angles to c. Along c they cost 0.158 meV per magnetic atom more, so K = −1.35 MJ/m³, to within about 0.01 from the k-points and how they are summed.", "In meV per magnetic atom, the energy along a less that along c is made of −0.180 from spin–orbit coupling in second variation with smearing, +0.003 from removing the smearing and +0.019 from the dipolar fields between the atoms (without a sample's shape). Half the change in each element's spin–orbit energy is Mg +0.000, Zr −0.008, Fe −0.170. That splits what two elements cause together equally between them, and would add up to the first part if second order were exact.", "Orbital moments are means over a site's atoms, projected on orthogonalised (Löwdin) atomic orbitals, in second variation, and positive where parallel to the atom's spin.", "As a magnet it has no easy axis, and so no magnetic hardness.", "The dipolar part is summed over the spin density of the run without spin–orbit coupling. It leaves out each atom's field on itself, taking an atom to be all the points that lie nearest to it. With touching spheres as the atoms, it would be +0.020 meV per magnetic atom, in place of +0.019.", "In its projected form, r²SCAN sees the spin density only along the direction that is being tested, so a tilt of the spins away from that direction has no exchange field. Symmetry lets the spins cant when they lie along some of these directions. The projected form leaves out the energy of that canting, which can exceed the whole anisotropy, and reverse its sign.", "The finest k-mesh has 2,048 points. The directions' energies are summed on it by tetrahedra, which have no smearing but converge more slowly with the k-mesh. The density, the spin and orbital moments and the elements' shares have a Gaussian smearing of 0.1 eV. The PAW data and the cutoff, of 561 eV, are the defaults of the DFT code."]}, "run_times": {"this_property": ["r²SCAN single point (12 atoms, 256 k-points, spin-polarised): 34 s on 4 vCPUs (Intel Xeon).", "NumPy and SciPy, dipolar sum over the spin density: 8 s on 4 vCPUs (Intel Xeon).", "r²SCAN single point with force-theorem magnetic anisotropy, continued from the converged state (12 atoms, 256 k-points, 2,048-point k-mesh for the non-self-consistent bands, spin-polarised): 6.2 min on 4 vCPUs (Intel Xeon).", "Together these used 28 vCPU-minutes."]}}